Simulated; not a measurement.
{"formula": "CsIn2VCl6", "space_group": "P2_1/c", "property": "relaxed structure and formation energy", "method": {"name": "r²SCAN+U+rVV10 (U = 1 eV on V)", "program": "dft", "known_error": "On oxides and halides with a U in our tests, it missed measured formation enthalpies by 0.03 eV per atom and volumes by 2% on average. Its competing phases and elements may have used any of our builds. Put on one zero, their energies agreed within 0.13 meV per atom in nine of ten, but about one magnetic run in fifty ended in another state."}, "notes": ["A learned potential took the relaxation's first steps, and DFT finished it. No distortion of lower symmetry was looked for, except any that an order of spins or orbitals brings, so the crystal may be unstable against one.", "The hull is built from a list of measured and predicted phases of these elements, in the same method. Most of those were relaxed by a learned potential and then loosely by DFT, which in a few left the potential's cell as it was.", "The energies of the metals with a U, and of O₂, F₂ and Cl₂, each have a shift that is fitted to measured formation enthalpies.", "A label such as Cl1 counts that element's sites, in the structure's order.", "The formation energy is relative to bcc Cs, fcc In, V's fitted energy and Cl₂'s fitted energy.", "Our list of phases has no other structure of this formula, so none was compared.", "In our tests on five chlorides and bromides, the gap in r²SCAN with a U was up to 1.5 eV too narrow.", "r²SCAN+U+rVV10 can choose the wrong magnetic order, or give one to a crystal that really has none."], "caution": "Some of these results are doubtful; see the notes after them.", "structure": {"cell": {"a": 6.738, "b": 8.917, "c": 11.638, "beta": 124.91}, "sites": [["Cs", "2a", 0, 0, 0], ["In", "4e", 0.2478, 0.0031, 0.7486], ["V", "2d", 0.5, 0, 0.5], ["Cl", "4e", 0.1881, 0.1366, 0.4978], ["Cl", "4e", 0.2003, 0.6649, 0.8284], ["Cl", "4e", 0.4586, 0.1625, 0.3214]], "relaxed_in": "r²SCAN+U+rVV10 (U = 1 eV on V)", "before_relaxation": {"source": "a calculated one from the Alexandria database", "space_group": "P2_1/c", "cell": {"a": 7.076, "b": 8.763, "c": 12.233, "beta": 123.51}, "sites": [["Cs", "2a", 0, 0, 0], ["In", "4e", 0.2185, 0.0233, 0.7266], ["V", "2d", 0.5, 0, 0.5], ["Cl", "4e", 0.1994, 0.1428, 0.4919], ["Cl", "4e", 0.2229, 0.686, 0.8565], ["Cl", "4e", 0.4437, 0.1387, 0.3148]]}}, "values": {"formation_energy_eV_per_atom": -1.453, "energy_above_hull_meV_per_atom": 106, "band_gap_eV": 0.32, "gap_is_direct": false, "least_direct_gap_eV": 0.35, "density_g_per_cm3": 3.63, "volume_Å3_per_atom": 28.67, "magnetic_order": "ferromagnetic", "kind_of_order_is_decided_in_this_method": true, "net_moment_μB_per_formula_unit": 2.0, "dimensions_of_bonding": 3, "is_polar": false, "nearest_neighbours_Å": {"V–Cl": 2.37, "In–Cl": 2.93, "Cs–Cl": 3.48}, "neighbours": {"Cs": "10 Cl (6 at 3.48 to 3.56 and 4 at 4.22 to 4.24 Å) and 4 In (2 at 4.12 and 2 at 4.16 Å)", "In": "6 Cl at 2.93 to 3.22 Å", "V": "6 Cl (2 at 2.37 and 4 at 2.42 Å) [VCl₆ octahedron]", "Cl1": "1 V at 2.42 Å, 2 In at 2.96 Å and 1 Cs at 3.48 Å", "Cl2": "1 V at 2.37 Å, 2 In at 2.98 and 3.22 Å and 2 Cs at 3.56 and 4.22 Å", "Cl3": "1 V at 2.42 Å, 2 In at 2.93 and 3.20 Å and 2 Cs at 3.52 and 4.24 Å"}, "lowest_mixture_of_other_formulas": [{"formula": "In7Cl9", "space_group": "Pa-3", "share_of_atoms": 0.4, "formation_energy_eV_per_atom": -1.074, "structure_is_from": "the Materials Project"}, {"formula": "CsVCl3", "space_group": "P6_3/mmc", "share_of_atoms": 0.312, "formation_energy_eV_per_atom": -1.98, "structure_is_from": "the Materials Project"}, {"formula": "Cs3In2Cl9", "space_group": "R-3c", "share_of_atoms": 0.175, "formation_energy_eV_per_atom": -1.87, "structure_is_from": "the Materials Project"}, {"formula": "VCl2", "space_group": "P-3m1", "share_of_atoms": 0.113, "formation_energy_eV_per_atom": -1.623, "structure_is_from": "the Materials Project"}], "energy_above_that_mixture_meV_per_atom": 106}, "notes_on_the_results": {"notes": ["Through its 6 Cl, In shares edges with 1 In and 2 V, and corners with 4 In (In–Cl–In 128 to 132°) and 2 V. Through its 6 Cl, V shares edges with 4 In, and corners with 4 In. That count leaves out Cs.", "Occupations of the d shells' natural orbitals, out of 1 for each spin, with U = 1 eV on V: V, majority 0.99 × 2, 0.29, 0.25, 0.23 and minority 0.23, 0.21, 0.09, 0.06 × 2.", "The electrons with a U may settle in several states, and this is the lowest that a search found in this cell.", "The band gap is indirect, from Γ to a point near k = (0.31, 0, −0.76). Both edges of the gap belong to the majority spin. The least direct gap within one spin lies at Γ. Here k is in the reciprocal axes of the conventional cell."]}, "run_times": {"relaxation_and_ground_state": ["The learned potential PET-OMat, first guess at the structure, which DFT may not use (20 atoms): 8 s on 4 vCPUs (AMD EPYC).", "r²SCAN+U+rVV10 single point, 20 runs (spin-polarised): from 19 s (20 atoms, 36 k-points, light settings) to 5.2 min (80 atoms, 24 k-points) on 16 vCPUs (Intel Xeon), summing to 15 min.", "r²SCAN+U+rVV10 single point, 3 runs (20 atoms, light settings): from 29 s to 37 s (both of those: 12 k-points, spin-polarised) on 4 vCPUs (Intel Xeon), summing to 97 s.", "r²SCAN+U+rVV10 search for the lowest filling of the orbitals, 2 runs (20 atoms, spin-polarised, light settings): 99 s (6 k-points) and 4.1 min (4 k-points) on 4 vCPUs (Intel Xeon).", "r²SCAN+U+rVV10 relaxation, 11 runs (spin-polarised): from 58 s (20 atoms, 36 k-points, 4 steps) to 8.1 min (40 atoms, 24 k-points, 9 steps) on 16 vCPUs, summing to 33 min.", "r²SCAN+U+rVV10 single point with band energies, 3 runs (20 atoms, 96 k-points, spin-polarised): from 27 s (bands at 22 k-points) to 2.0 min (bands at 101 k-points) on 16 vCPUs (Intel Xeon), summing to 3.5 min.", "Together these used 14 vCPU-hours."]}}